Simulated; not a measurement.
{"formula": "Mg17AuAl11", "space_group": "Cm", "property": "relaxed structure and formation energy", "method": {"name": "r²SCAN", "program": "dft", "known_error": "On alloys and other crystals with few anions or none in our tests, it missed measured formation enthalpies by 0.05 eV per atom and volumes by 1.5% on average. Its competing phases and elements may have used any of our builds. Put on one zero, their energies agreed within 0.13 meV per atom in nine of ten, but about one magnetic run in fifty ended in another state."}, "notes": ["A learned potential took the relaxation's first steps, and DFT finished it. No distortion of lower symmetry was looked for, except any that an order of spins or orbitals brings, so the crystal may be unstable against one.", "The values with spin–orbit coupling rest on a further run, with no atom moved. All the others leave it out.", "The hull is built from a list of measured and predicted phases of these elements, in the same method. Most of those were relaxed by a learned potential and then loosely by DFT, which in a few left the potential's cell as it was.", "In our tests the cohesive energies of 22 transition metals missed by 0.4 eV per atom on average, and a compound carries its elements' errors in proportion.", "The states at the Fermi level are averaged over about 0.1 eV.", "A label such as Mg1 counts that element's sites, in the structure's order.", "The formation energy is relative to hcp Mg, fcc Au and fcc Al.", "Our list of phases has no other structure of this formula, so none was compared.", "The relaxed crystal is itself among the listed phases, one from the Materials Project."], "values": {"formation_energy_eV_per_atom": -0.069, "energy_above_hull_meV_per_atom": 5, "cohesive_energy_eV_per_atom": 2.55, "band_gap_eV": 0.0, "states_at_fermi_level_per_eV_per_atom": 0.32, "unenhanced_sommerfeld_coefficient_mJ_per_K2_per_mol_of_atoms": 0.76, "density_g_per_cm3": 2.66, "volume_Å3_per_atom": 19.52, "magnetic_order": "none", "formation_energy_with_spin_orbit_eV_per_atom": -0.072, "band_gap_with_spin_orbit_eV": 0.0, "states_at_fermi_level_with_spin_orbit_per_eV_per_atom": 0.32, "dimensions_of_bonding": 3, "is_polar": true, "nearest_neighbours_Å": {"Au–Al": 2.61, "Al–Al": 2.66, "Mg–Au": 2.81, "Mg–Al": 2.87, "Mg–Mg": 3.0}, "neighbours": {"Mg1": "4 Mg (2 at 3.10 and 2 at 3.12 Å), 11 Al (2 at 3.13, 7 at 3.17 and 2 at 3.18 Å) and 1 Au at 3.18 Å", "Mg2": "7 Mg at 3.01 to 3.52 Å and 6 Al (4 at 3.07 and 2 at 3.09 Å)", "Mg3 and Mg11": "1 Au at 2.81 to 2.90 Å, 4 Al at 2.88 to 3.19 Å and 8 Mg at 3.02 to 3.51 Å", "Mg4": "7 Mg (4 at 3.01 to 3.12 and 3 at 3.49 to 3.51 Å), 6 Al (4 at 3.05 and 2 at 3.07 Å) and 1 Au at 3.60 Å [2 more Al at 3.54 Å]", "Mg5, Mg6 and Mg8": "5 Al at 2.87 to 3.19 Å and 8 Mg at 3.01 to 3.52 Å", "Mg7": "4 Al (1 at 2.87, 2 at 2.98 and 1 at 3.08 Å), 8 Mg (7 at 3.00 to 3.15 and 1 at 3.57 Å) and 1 Au at 3.05 Å", "Mg9": "7 Mg (4 at 3.00 to 3.10 and 3 at 3.48 to 3.57 Å), 5 Al at 3.04 to 3.08 Å and 1 Au at 3.04 Å [3 more Al at 3.53 to 3.55 Å]", "Mg10": "5 Al at 2.87 to 3.18 Å and 8 Mg (7 at 3.01 to 3.14 and 1 at 3.52 Å)", "Au": "3 Al (1 at 2.61 and 2 at 2.73 Å) and 9 Mg (8 at 2.81 to 3.18 and 1 at 3.60 Å) [distorted icosahedron]", "Al1": "1 Au at 2.61 Å, 2 Al at 2.75 Å and 8 Mg at 2.87 to 3.17 Å", "Al2, Al3, Al5 and Al6": "3 Al at 2.66 to 2.75 Å and 8 Mg at 2.87 to 3.19 Å", "Al4": "2 Al at 2.68 and 2.69 Å, 1 Au at 2.73 Å and 8 Mg at 2.89 to 3.18 Å"}, "lowest_mixture_of_other_formulas": [{"formula": "Mg3Al2", "space_group": "P4_132", "share_of_atoms": 0.733, "formation_energy_eV_per_atom": -0.018, "structure_is_from": "OQMD"}, {"formula": "Mg3Au", "space_group": "P6_3cm", "share_of_atoms": 0.138, "formation_energy_eV_per_atom": -0.434, "structure_is_from": "the Materials Project"}, {"formula": "MgAl2", "space_group": "P6_3/mmc", "share_of_atoms": 0.129, "formation_energy_eV_per_atom": -0.012, "structure_is_from": "the Materials Project"}], "energy_above_that_mixture_meV_per_atom": 5}, "structure": {"cell": {"a": 10.43, "b": 14.712, "c": 9.031, "beta": 125.21}, "sites": [["Mg", "2a", 0, 0, 0], ["Mg", "2a", 0.002, 0, 0.6559], ["Mg", "2a", 0.322, 0, 0.7162], ["Mg", "2a", 0.3452, 0, 0.3434], ["Mg", "2a", 0.6079, 0, 0.2948], ["Mg", "4b", 0.0165, 0.3022, 0.3183], ["Mg", "4b", 0.0445, 0.3599, 0.0015], ["Mg", "4b", 0.2016, 0.1994, 0.6856], ["Mg", "4b", 0.3284, 0.3283, 0.0016], ["Mg", "4b", 0.3439, 0.3413, 0.4012], ["Mg", "4b", 0.4494, 0.1548, 0.6083], ["Au", "2a", 0.6348, 0, 0.8271], ["Al", "2a", 0.8136, 0, 0.1802], ["Al", "4b", 0.0935, 0.0925, 0.3674], ["Al", "4b", 0.1845, 0.1829, 0.1859], ["Al", "4b", 0.2273, 0.4087, 0.6398], ["Al", "4b", 0.2775, 0.0905, 0.0006], ["Al", "4b", 0.498, 0.3167, 0.8147]], "relaxed_in": "r²SCAN", "before_relaxation": {"source": "a calculated one from the Materials Project", "space_group": "Cm", "cell": {"a": 10.511, "b": 14.708, "c": 9.123, "beta": 124.96}, "sites": [["Mg", "2a", 0, 0, 0], ["Mg", "2a", 0.003, 0, 0.6595], ["Mg", "2a", 0.3188, 0, 0.7146], ["Mg", "2a", 0.3434, 0, 0.3427], ["Mg", "2a", 0.6061, 0, 0.2946], ["Mg", "4b", 0.0143, 0.3018, 0.3173], ["Mg", "4b", 0.0426, 0.3591, 0.0015], ["Mg", "4b", 0.1991, 0.1987, 0.6855], ["Mg", "4b", 0.3282, 0.3287, 0.0011], ["Mg", "4b", 0.3426, 0.3416, 0.4007], ["Mg", "4b", 0.4478, 0.1552, 0.6078], ["Au", "2a", 0.6321, 0, 0.8265], ["Al", "2a", 0.8151, 0, 0.1841], ["Al", "4b", 0.0923, 0.093, 0.3679], ["Al", "4b", 0.1838, 0.1827, 0.1856], ["Al", "4b", 0.2259, 0.4076, 0.6373], ["Al", "4b", 0.2764, 0.0909, 0.0019], ["Al", "4b", 0.4983, 0.3174, 0.8159]]}}, "notes_on_the_results": {"notes": ["No moments survive from a start with parallel spins."]}, "run_times": {"relaxation_and_ground_state": ["The learned potential PET-MAD, first guess at the structure, which DFT may not use (29 atoms): 11 s on 4 vCPUs (Intel Xeon).", "r²SCAN single point (29 atoms, 3×3×3 k-mesh, spin-polarised): 23 s on 16 vCPUs (Intel Xeon).", "r²SCAN single point, 3 runs (29 atoms): from 30 s (60 k-points, light settings) to 2.6 min (180 k-points) on 4 vCPUs, summing to 4.1 min.", "r²SCAN relaxation (29 atoms, 72 k-points, 5 steps): 38 s on 16 vCPUs (Intel Xeon).", "r²SCAN relaxation (29 atoms, 180 k-points, 4 steps): 5 s on one H100 GPU.", "r²SCAN single point with band energies (29 atoms, 90 k-points, bands at 156 k-points): 74 s on 16 vCPUs (Intel Xeon).", "r²SCAN single point with density of states (29 atoms, 32 k-points, 256-point k-mesh for the density of states): 91 s on 4 vCPUs (Intel Xeon 6975P-C).", "r²SCAN+SOC single point with density of states (29 atoms, 32 k-points, 256-point k-mesh for the density of states): 2.0 min on 16 vCPUs (Intel Xeon).", "Together these used 92 vCPU-minutes and 5 s of an H100."]}}